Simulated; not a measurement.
{"formula": "LiNbO3", "space_group": "Pbcm", "property": "electric field gradients and quadrupole couplings", "method": {"name": "r²SCAN", "program": "dft", "known_error": "In our tests on 74 crystals, 83 quadrupole couplings of various elements lay typically 10% from the measured ones, and within 25% four times in five, though small ones can be far off."}, "notes": ["The gradients are for atoms at rest. Vzz is the tensor's principal value of largest size. A coupling is the size of eQVzz/h, for the isotope's tabulated quadrupole moment Q (Stone, IAEA, INDC(NDS)-0833, 2021). A site's number counts its element's sites in the structure's order.", "The remaining notes are on the crystal's structure and ground state.", "In a wide-gap oxide of Ti, V, Nb, Ta, Mo or W, the gap in r²SCAN is typically 0 to 15% below the measured edge of absorption, by our tests."], "caution": "Some of these results are doubtful; see the notes after them.", "structure": {"cell": {"a": 5.206, "b": 5.458, "c": 14.953}, "sites": [["Li", "4c", 0.2395, 0.25, 0], ["Li", "4d", 0.2452, 0.2324, 0.25], ["Nb", "8e", 0.2582, 0.7464, 0.1252], ["O", "4c", 0.8685, 0.25, 0], ["O", "4d", 0.3676, 0.8177, 0.25], ["O", "8e", 0.0651, 0.0317, 0.6556], ["O", "8e", 0.4321, 0.0877, 0.0949]], "relaxed_in": "r²SCAN", "starting_structure": "a calculated one from the Materials Project"}, "values": {"sites": {"Li1": {"Vzz_1e21_V_per_m2": 0.28, "asymmetry": 0.05, "isotope": "7Li", "quadrupole_coupling_size_MHz": 0.267, "highest_NQR_line_MHz": 0.134}, "Li2": {"Vzz_1e21_V_per_m2": -0.081, "asymmetry": 0.07, "isotope": "7Li", "quadrupole_coupling_size_MHz": 0.078, "highest_NQR_line_MHz": 0.039}, "Nb": {"Vzz_1e21_V_per_m2": 2.62, "asymmetry": 0.53, "Vzz_axis": "at 57° to its shortest bond (to O)", "isotope": "93Nb", "quadrupole_coupling_size_MHz": 20.3, "highest_NQR_line_MHz": 3.3}, "O1": {"Vzz_1e21_V_per_m2": 2.34, "asymmetry": 0.06, "isotope": "17O", "quadrupole_coupling_size_MHz": 1.45, "highest_NQR_line_MHz": 0.435}, "O2": {"Vzz_1e21_V_per_m2": 1.68, "asymmetry": 0.97, "isotope": "17O", "quadrupole_coupling_size_MHz": 1.04, "highest_NQR_line_MHz": 0.276}, "O3": {"Vzz_1e21_V_per_m2": 0.92, "asymmetry": 0.88, "isotope": "17O", "quadrupole_coupling_size_MHz": 0.566, "highest_NQR_line_MHz": 0.153}, "O4": {"Vzz_1e21_V_per_m2": 1.56, "asymmetry": 0.9, "isotope": "17O", "quadrupole_coupling_size_MHz": 0.967, "highest_NQR_line_MHz": 0.26}}}, "measured": ["Measured on LiNbO3 (R3c): quadrupole coupling 22.02 MHz (for Nb, for ⁹³Nb)."], "ground_state": {"method": "r²SCAN", "program": "dft", "energy_above_hull_meV_per_atom": 29, "magnetic_order": "none"}, "notes_on_the_results": {"notes": ["By Löwdin's projections, Nb's d orbitals hold 3.04 electrons, and dxy + dx²−y² − (dxz + dyz)/2 − dz² is +0.02, with z along the axis of Vzz. These counts move charge from anions to cations, so they compare only between sites with like neighbours, and to about 0.03 electron. A positive imbalance makes Vzz more positive, but uneven p orbitals, which aren't counted, often outweigh it.", "Where the asymmetry is near 1, Vzz's sign and axis say little.", "The remaining notes are on the crystal's structure and ground state.", "The crystal lies 29 meV per atom above another structure of this formula, a measured one (COD 2101175) in space group R3c."]}, "run_times": {"this_property": ["r²SCAN single point with electric field gradients (40 atoms, 100 k-points): 14 s on 16 vCPUs (Intel Xeon).", "r²SCAN single point (40 atoms, 100 k-points): 14 s on 16 vCPUs (AMD EPYC).", "Together these used 7.5 vCPU-minutes."]}}